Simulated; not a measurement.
{"formula": "Ba2HfO4", "space_group": "I4/mmm", "property": "point defect", "of": {"defect": "Al on Hf's site"}, "method": {"name": "r²SCAN supercell at one k-point, searched from several starting structures in PBEsol, relaxed in VASP, given its energies by single points in our DFT code, corrected for its size, and set against HSE06's band edges", "program": "VASP 6.6.1 for the supercells' structures, with our DFT code for their energies, our DFT code for the band edges and the permittivity, and pydefect 0.10.1 for the correction", "known_error": "Twenty-four acceptors' levels were 0.26 eV from measured ones on average, and mostly too deep, and localised holes were up to 0.8 eV too deep; formation energies were 0.5 eV off for Schottky and Frenkel pairs, nearly all in halides, and a like calculation of neutral oxygen vacancies was 0.8 eV off. All those tests but the oxygen vacancies' had VASP's energies for the supercells, and not our DFT code's. The cells weren't relaxed again in our DFT code, which would usually change the energies only slightly. A capture's relaxation and emission peak are more sensitive to that."}, "notes": ["Charges from +1 to −1 were calculated, in a supercell of 63 atoms whose images lie 11.1 Å apart. There, at one mean-value k-point, away from Γ, VASP relaxed seven defect structures with PBEsol, and then, with r²SCAN, the best at each charge that the defect held. A relaxation stops, often at its first step in the second functional, once it is predicted to gain under 4 meV more in the first or 8 meV in the second, and that gain is counted. One that runs out of steps may have up to 50 meV left. The size correction (after Kumagai and Oba) uses a static permittivity of 19 to 34 by axis.", "Each charge's spin was chosen in PBEsol, at a k-point that splits degenerate levels, so a higher one may be the true one. Only the nearest neighbours are listed, so longer bonds may be left out. HSE06 often makes so wide a gap too narrow, by a few tenths of an eV or, in the widest, by over 2 eV, so levels may lie further from one edge or both than is given, and one just inside the true gap may be missed. The edges' error also passes into the formation energies of charged states, and of those with a shallow or localised carrier.", "The remaining notes are on the crystal's structure and ground state.", "The gap in r²SCAN is typically 20 to 30% too narrow, by our tests."], "caution": "Some of these results are doubtful; see the notes after them.", "values": {"host_band_gap_eV": 4.85, "stable_charges": [0, -1], "further_charges_may_be_stable": true, "transition_levels": [{"charges": "0/-1", "above_valence_band_eV": 1.04, "below_conduction_band_eV": 3.81, "kind": "hole localised at the defect"}], "formation_energy_with_fermi_level_at_valence_band_top_eV": {"0": 1.41, "-1": 2.46}, "formation_energy_with_fermi_level_in_mid_gap_eV": 0.03, "growth_for_these_energies": {"favours_the_defect": "most", "chemical_potentials_from_elements_at_0_K_eV": {"Al": -7.22, "Hf": -10.44}, "in_equilibrium_with": ["O₂ gas at 1000 K and 1 bar", "solid Ba₄Al₂O₇ from the Materials Project"]}, "unpaired_electrons": {"0": 1, "-1": 0}, "capture_of_a_carrier": {"charge_before": 0, "captures": "electron", "zero_phonon_line_eV": 3.81, "relaxation_energy_eV": 0.96, "mean_phonon_energy_meV": 49, "huang_rhys_factor": 19.8, "classical_barrier_to_nonradiative_capture_eV": 2.11, "emission_peak_if_radiative_eV": 2.85, "emission_width_at_300_K_eV": 0.59}}, "structure": {"cell": {"a": 4.166, "c": 13.482}, "sites": [["Ba", "4e", 0, 0, 0.3524], ["Hf", "2a", 0, 0, 0], ["O", "4c", 0, 0.5, 0], ["O", "4e", 0, 0, 0.1561]], "relaxed_in": "r²SCAN", "starting_structure": "a calculated one from the Materials Project"}, "ground_state": {"method": "r²SCAN", "program": "our DFT code", "energy_above_hull_meV_per_atom": 0, "magnetic_order": "none"}, "notes_on_the_results": {"notes": ["Aligned by the mean electrostatic potential, HSE06's valence-band top lies 0.73 eV below r²SCAN's, and its conduction-band bottom 0.28 eV above r²SCAN's, whose gap is 3.84 eV with the supercell's settings. These values leave out spin–orbit coupling, which hardly changes the ground state's gap. Unless it is said below, a deep level stays put while those edges move, so its depth changes by that edge's shift.", "The formation energies and levels are from single points in our DFT code with r²SCAN, at the same k-point, on the structures that VASP relaxed: the perfect cell's and the defect's at charges of +1, 0 and −1, and also as the trapped hole distorts it. The elements' energies are our DFT code's too, as the chemical potentials are. The structures, the spins, the orbitals that decide which states count and the relaxation that follows a capture are VASP's. So are r²SCAN's own gap and band edges above, and the energy by which the perfect crystal traps a carrier, which therefore compares only roughly with the energies here.", "At the level (0/−1) the hole is localised on a single O (one with 1 Al and 5 Ba neighbours). Its energy is taken from the orbital that it empties, in the distorted cell with that orbital filled, since r²SCAN would spread it out, and moves with the valence-band top from r²SCAN to HSE06.", "At a charge of −1, it has 6 O at 1.98 to 2.04 Å, where Hf had 6 O at 2.09 Å. At a charge of +1, with two unpaired electrons and 62% of the atoms' spin on six O, it has 6 O at 1.91 to 2.01 Å, where Hf had 6 O at 2.09 Å. At a charge of 0 the defect has the localised hole. 68% of its orbital is on one O, with 20% in all on two more O nearby. The first O's bond to Al, of 1.98 Å, shortens by 0.04 Å, and its 5 bonds to Ba, of 2.75 to 2.86 Å, lengthen by between 0.09 and 0.22 Å.", "At a charge of 0 the defect can capture an electron from the conduction-band bottom, which frees 3.81 eV. The atoms then move, by 2.9 amu^½ Å in mass-weighted distance, and give 0.96 eV to phonons, so the emission peaks at 2.85 eV. Of that relaxation, 0.37 eV is the correction for the cell's size, mostly for the ions' polarisation beyond it. The motion and its forces are only those within the cell. By the forces that set off that motion, the phonons' mean energy is 49 meV, and so the Huang–Rhys factor is 20. That makes the band 0.51 eV wide at half its height in the cold, and 0.59 eV at 300 K. The two states' parabolas cross 2.1 eV up, which is the classical barrier to capture without light. Any error in HSE06's gap passes into these energies. Stiff modes rule the phonons' mean energy, so the Huang–Rhys factor is a lower bound. In our tests in GaN, this method's emission peaks were 0.15 to 0.9 eV too low.", "At a charge of +1, but for the move of the valence-band top to HSE06's, holes are bound hardly more deeply than in the perfect crystal, if at all, and may lie on the host. So that charge isn't counted. By this method a hole also traps itself in the perfect crystal, by 0.45 eV, so no more than the rest of its depth binds it to the defect. Whether a charge more positive than 0 is stable isn't known, since that turns on an energy that this method can't give.", "These numbers aren't settled, and are only for information. With the Fermi level at the valence-band top, the formation energy came out at 0.78 eV at a charge of +1. Counted from the valence-band top, the runs put the level (+1/0) at 0.63 eV.", "O₂ is taken as no richer than at 1000 K and 1 bar, and all else is at 0 K. With the Fermi level less than 2.40 eV below the conduction-band bottom its energy is below zero, so it would form until it had pushed the Fermi level back."]}, "run_times": {"this_property": ["Our DFT code, r²SCAN single point, 6 runs: from 5 s (7 atoms, 72 k-points) to 2.1 min (63 atoms, 1 k-point, spin-polarised, charged cell) on 4 vCPUs, summing to 5.8 min.", "Our DFT code, HSE06 single point with band energies (7 atoms, 75 k-points, bands at 6 k-points): 46 s on 16 vCPUs (AMD EPYC).", "Our DFT code, r²SCAN single point with band energies, 2 runs (7 atoms, 147 k-points): 6 s (bands at 4 k-points) and 18 s (bands at 19 k-points) on 4 vCPUs.", "Our DFT code, r²SCAN DFPT Γ-point phonons, permittivity and Born charges with their ground state (7 atoms, 72 k-points, further k-points of its own for the field's response): 35 s on 4 vCPUs (AMD EPYC).", "pydefect, finite-size charge corrections, 15 runs: 2 to 4 s each on 4 vCPUs, summing to 35 s.", "Its runs, timed or not, include those on the perfect crystal, and any on an element, but not those behind its hull of competing phases."]}}